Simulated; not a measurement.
{"formula": "Ac6TeO12", "space_group": "R-3", "property": "spin–orbit splittings at the band edges", "method": {"name": "r²SCAN with spin–orbit coupling", "program": "dft", "known_error": "In our tests on 11 semiconductors with no atom heavier than tellurium, r²SCAN's split-off energies were typically 5% under the measured ones (in Carrier and Wei, arXiv:cond-mat/0403409), while its gaps are usually too narrow, and its spin splittings have had only one test against measurement (Sakano et al., arXiv:1205.3005)."}, "notes": ["The bands, and so the gap, were made self-consistent with spin–orbit coupling, with no atom moved.", "The crystal has an inversion, which with time reversal keeps every level twofold, so no band's spins are split.", "Coordinates of k are in the reciprocal axes of the conventional cell.", "The remaining notes are on the crystal's structure and ground state.", "The gap in r²SCAN is typically 20 to 30% too narrow, by our tests."], "structure": {"cell": {"a": 10.698, "c": 10.233}, "sites": [["Ac", "18f", 0.0478, 0.2533, 0.6513], ["Te", "3a", 0, 0, 0], ["O", "18f", 0.0392, 0.2289, 0.4064], ["O", "18f", 0.0403, 0.1707, 0.8952]], "relaxed_in": "r²SCAN", "starting_structure": "a calculated one from the Alexandria database"}, "values": {"r²SCAN_gap_without_the_coupling_eV": 3.16, "r²SCAN_gap_with_the_coupling_eV": 3.08, "valence_top_at": "near k = (0.31, 0.25, 0.09)", "conduction_bottom_at": "Γ", "valence_spin_splitting_meV": 0, "valence_spin_splitting_coefficient_α_eV_Å": 0, "conduction_spin_splitting_meV": 0, "conduction_spin_splitting_coefficient_α_eV_Å": 0}, "ground_state": {"method": "r²SCAN", "program": "dft", "energy_above_hull_meV_per_atom": 0, "magnetic_order": "none"}, "notes_on_the_results": {"notes": ["Without the coupling, neither edge is a threefold level that lies clear of the other bands, so no split-off energy is given."]}, "run_times": {"this_property": ["r²SCAN+SOC single point with band energies (19 atoms, 54 k-points, with a search for the band edges over many further k-points): 9.6 min on 16 vCPUs (AMD EPYC)."]}}